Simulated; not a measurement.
{"formula": "EuGdCuS3", "space_group": "Cmcm", "property": "orbital make-up of the electronic states", "method": {"name": "r²SCAN, with Löwdin's projections of the states", "program": "our DFT code", "known_error": "In our tests on 61 crystals, our DFT code and VASP agreed within 0.05 eV on a centre and 1 point on a share nine times in ten, but another choice of orbitals often changes a share by 10 to 60% of itself, and typically moves a centre by 0.1 eV, or by 0.3 for an early metal's d and 0.7 for a metal's p."}, "notes": ["Our DFT code projects the states on free atoms' orbitals, made orthogonal by Löwdin's method, and our own script averages over energy, so counts and shares are approximate.", "A shell's centre is the mean energy of the middle 80% of its filled states, over all its element's atoms, and its marks are the means around their 10% and 90% points. Its count includes its share of the bonds, so a formally empty shell has one too.", "r²SCAN puts Gd's filled 4f states about 3 eV too high, and its empty ones too low.", "The shares of the highest filled and the lowest empty state are means over any states that are degenerate with them. Those within 0.3 eV can differ, since a flatter band nearby can outweigh that state.", "The rest of the states lies in shells that aren't named, such as most elements' outer s, or in no orbital, as between the atoms. Most metals' empty p shells aren't projected on, so their neighbours' counts and shares take in part of that weight.", "The d shells of Eu and Gd are wide enough to take in part of the neighbours' states, so their weight in the filled states can be too high.", "These states are calculated without spin–orbit coupling, which would split Eu 4f and Gd 4f.", "The remaining notes are on the crystal's structure and ground state.", "r²SCAN can make the volume of a compound of divalent Eu 5% too small.", "r²SCAN puts europium's filled 4f states too high, so the real gap may be much wider than r²SCAN's.", "r²SCAN can choose the wrong magnetic order, or give one to a crystal that really has none."], "structure": {"cell": {"a": 3.924, "b": 12.786, "c": 10.319}, "sites": [["Eu", "4c", 0, 0.2494, 0.25], ["Gd", "4a", 0, 0, 0], ["Cu", "4c", 0, 0.5257, 0.25], ["S", "4c", 0, 0.9209, 0.25], ["S", "8f", 0, 0.3605, 0.575]], "relaxed_in": "r²SCAN", "starting_structure": "a calculated one from the Open Quantum Materials Database"}, "values": {"filled_shells": {"Eu 5d": {"electrons_per_atom": 1.4, "centre_eV": null, "lower_mark_eV": null, "upper_mark_eV": -2.2}, "Eu 4f": {"electrons_per_atom": 6.9, "centre_eV": -0.06, "lower_mark_eV": -0.2, "upper_mark_eV": 0.0}, "Gd 5d": {"electrons_per_atom": 1.9, "centre_eV": null, "lower_mark_eV": null, "upper_mark_eV": -2.1}, "Gd 4f": {"electrons_per_atom": 7.1, "centre_eV": -5.8, "lower_mark_eV": -5.9, "upper_mark_eV": -5.6}, "Cu 3d": {"electrons_per_atom": 9.7, "centre_eV": -3.18, "lower_mark_eV": -4.8, "upper_mark_eV": -1.9}, "S 3p": {"electrons_per_atom": 4.7, "centre_eV": -4.15, "lower_mark_eV": -5.7, "upper_mark_eV": -2.1}}, "shares_within_0.3_eV_of_the_valence_band_top_percent": {"Eu 4f": 97, "Gd 5d": 1, "S 3p": 1}, "shares_within_0.3_eV_of_the_conduction_band_bottom_percent": {"Gd 5d": 35, "Eu 4f": 24, "Eu 5d": 22, "S 3p": 9, "Cu 3d": 4, "Gd 4f": 2, "the rest": 4}, "shares_of_the_highest_filled_state_percent": {"Eu 4f": 96, "S 3p": 3}, "shares_of_the_lowest_empty_state_percent": {"Eu 4f": 35, "Gd 5d": 28, "Eu 5d": 21, "S 3p": 6, "Cu 3d": 3, "Gd 4f": 2, "the rest": 4}}, "ground_state": {"method": "r²SCAN", "program": "our DFT code", "energy_above_hull_meV_per_atom": 0, "magnetic_order": "antiferromagnetic"}, "notes_on_the_results": {"notes": ["Part of Eu 5d lies far down, among the s bands, which pull its lower mark down to −13.8 eV, and can pull its centre too, which comes out at −5.67 eV, so neither is given as a value.", "Part of Gd 5d lies far down, among the s bands, which pull its lower mark down to −13.1 eV, and can pull its centre too, which comes out at −5.05 eV, so neither is given as a value.", "Energies are from the valence-band top, and states are counted down to −12 eV, or −17 for Eu 5d, Gd 5d and S 3p. A shell may have gaps between its marks, so its centre is a mean and needn't be a level. Weight in a distant band can pull a mark far out, and the centre too."]}, "run_times": {"this_property": ["Our DFT code, r²SCAN single point with density of states (24 atoms, 72 k-points, 420-point k-mesh for the density of states, spin-polarised): 4.0 min on 16 vCPUs (Intel Xeon)."]}}